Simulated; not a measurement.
{"material": "Lu2Ni2Al", "structure_type": "space group Immm", "space_group": "Immm (71)", "method": "Plane-wave PAW DFT, on a perfect, fully ordered crystal. r²SCAN, PBEsol and RPBE each relaxed it at 0 K within its space group, and searched its primitive cell for a lower electronic or magnetic state. Each keeps its own lattice. The main method is r²SCAN, whose lattice and moments any further method takes, with no such search. Spin–orbit coupling is left out unless it's named. The linearised Boltzmann equation was solved with harmonic phonons and their couplings from density-functional perturbation theory. It leaves out thermal expansion, anharmonicity, defects, and scattering by other electrons or by spins. A mean resistivity is that of the mean conductivity. A mean free path is the Fermi surface's ρλ over the resistivity, unless it's weighted by the current.", "lab_check": "This method missed its lab check. At room temperature the main method differed from the measured phonon-limited resistivities of 10 compounds by a factor of 1.6 on average (7 too low). Studies of one compound can differ by 70%. It differed from 16 less certain values, most of which include defects' resistance, by a factor of 1.9 on average (15 too low).", "conventional_cell_by_method": {"r²SCAN": {"a_A": 4.1081, "b_A": 5.2739, "c_A": 8.0683}, "PBEsol": {"a_A": 4.0804, "b_A": 5.2376, "c_A": 8.019}, "RPBE": {"a_A": 4.1549, "b_A": 5.3778, "c_A": 8.2783}}, "primitive_cell_in_r²SCAN": {"vectors_A": [[-2.054, 2.637, 4.0341], [2.054, -2.637, 4.0341], [2.054, 2.637, -4.0341]], "fractional_sites": [["Lu", 0.2979, 0.2979, 0.0], ["Lu", 0.7021, 0.7021, 0.0], ["Ni", 0.2674, 0.0, 0.2674], ["Ni", 0.7326, 0.0, 0.7326], ["Al", 0.0, 0.5, 0.5]]}, "by_method": {"r²SCAN": {"resistivity_uohm_cm": {"295 K": {"along a": 10.4, "along b": 43.9, "along c": 22.5, "mean": 18.4}, "373 K": {"along a": 13.6, "along b": 56.9, "along c": 29.1, "mean": 23.9}, "673 K": {"along a": 26.0, "along b": 108.0, "along c": 54.8, "mean": 45.4}}, "at_295_K": {"mean_free_path_nm": {"along a": 8.72, "along b": 6.27, "along c": 5.9}, "current_weighted_mean_free_path_nm": {"along a": 9.29, "along b": 7.05, "along c": 6.6}}, "on_the_0_K_Fermi_surface": {"electron_phonon_coupling": 0.295, "transport_coupling": {"along a": 0.293, "along b": 0.308, "along c": 0.334}, "log_mean_phonon_meV": 14.9, "squared_plasma_energy_eV2": {"along a": 31.7, "along b": 7.93, "along c": 16.8}}}, "PBEsol": {"resistivity_uohm_cm": {"295 K": {"along a": 11.7, "along b": 43.1, "along c": 24.4, "mean": 20.0}, "373 K": {"along a": 15.1, "along b": 55.6, "along c": 31.4, "mean": 25.9}, "673 K": {"along a": 29.1, "along b": 105.0, "along c": 59.8, "mean": 49.5}}, "at_295_K": {"mean_free_path_nm": {"along a": 7.73, "along b": 5.61, "along c": 5.45}, "current_weighted_mean_free_path_nm": {"along a": 8.31, "along b": 6.27, "along c": 6.07}}, "on_the_0_K_Fermi_surface": {"electron_phonon_coupling": 0.301, "transport_coupling": {"along a": 0.304, "along b": 0.312, "along c": 0.337}, "log_mean_phonon_meV": 14.6, "squared_plasma_energy_eV2": {"along a": 29.5, "along b": 8.11, "along c": 15.6}}}, "RPBE": {"resistivity_uohm_cm": {"295 K": {"along a": 11.7, "along b": 45.7, "along c": 24.2, "mean": 20.2}, "373 K": {"along a": 15.2, "along b": 59.1, "along c": 31.3, "mean": 26.2}, "673 K": {"along a": 29.3, "along b": 112.0, "along c": 59.8, "mean": 50.2}}, "at_295_K": {"mean_free_path_nm": {"along a": 7.79, "along b": 5.69, "along c": 5.41}, "current_weighted_mean_free_path_nm": {"along a": 8.31, "along b": 6.38, "along c": 6.04}}, "on_the_0_K_Fermi_surface": {"electron_phonon_coupling": 0.298, "transport_coupling": {"along a": 0.298, "along b": 0.311, "along c": 0.336}, "log_mean_phonon_meV": 14.0, "squared_plasma_energy_eV2": {"along a": 28.9, "along b": 7.79, "along c": 15.8}}}, "r²SCAN with spin–orbit coupling": {"resistivity_uohm_cm": {"295 K": {"along a": 10.7, "along b": 46.2, "along c": 23.3, "mean": 19.0}, "373 K": {"along a": 13.9, "along b": 59.7, "along c": 30.1, "mean": 24.6}, "673 K": {"along a": 26.7, "along b": 113.0, "along c": 57.0, "mean": 46.9}}, "at_295_K": {"mean_free_path_nm": {"along a": 8.67, "along b": 6.22, "along c": 5.75}, "current_weighted_mean_free_path_nm": {"along a": 9.25, "along b": 7.01, "along c": 6.4}}, "on_the_0_K_Fermi_surface": {"electron_phonon_coupling": 0.293, "transport_coupling": {"along a": 0.29, "along b": 0.306, "along c": 0.332}, "log_mean_phonon_meV": 14.9, "squared_plasma_energy_eV2": {"along a": 30.9, "along b": 7.54, "along c": 16.1}}}}, "mean_resistivity_at_295_K": {"range_across_methods_as_percent_of_their_mean": 9.4, "over_copper's_in_the_same_functional": {"r²SCAN": 11.1, "PBEsol": 12.3, "RPBE": 10.8, "r²SCAN with spin–orbit coupling": 11.4}}, "convergence_in_r²SCAN_at_295_K": {"meshes": {"electrons": [20, 20, 20], "phonons": [4, 4, 4], "scattering": [16, 16, 16]}, "compared_with": {"electrons": [30, 30, 30], "phonons": [6, 6, 6], "scattering": [24, 24, 24]}, "largest_change_of_the_resistivity_along_an_axis_percent": -0.1}, "run_times": ["r²SCAN relaxation of the crystal, with a search for lower electronic states, in the DFT code (5 atoms): 617 s on 32 vCPUs (AMD EPYC).", "PBEsol relaxation of the crystal, with a search for lower electronic states, in the DFT code (5 atoms): 720 s on 32 vCPUs (Intel Xeon).", "RPBE relaxation of the crystal, with a search for lower electronic states, in the DFT code (5 atoms): 487 s on 32 vCPUs (Intel Xeon).", "r²SCAN phonons and phonon-limited resistivity, in the DFT code, 2 runs (5 atoms): 3,187 to 4,184 s each on 32 vCPUs (AMD EPYC).", "PBEsol phonons and phonon-limited resistivity, in the DFT code, 2 runs (5 atoms): 1,485 to 4,234 s each on 32 vCPUs (AMD EPYC, AMD EPYC 9755).", "RPBE phonons and phonon-limited resistivity, in the DFT code, 2 runs (5 atoms): 1,496 to 1,894 s each on 32 vCPUs (AMD EPYC 9755, Intel Xeon).", "phonons and phonon-limited resistivity in the DFT code, with no result as it passed its time limit, 3 runs: 43,204 s each on 32 vCPUs (AMD EPYC, Intel Xeon).", "r²SCAN with spin–orbit coupling phonons and phonon-limited resistivity, in the DFT code, 2 runs (5 atoms): 2,341 to 2,363 s each on one H100.", "r²SCAN phonons and phonon-limited resistivity, in the DFT code (5 atoms): 2,092 s on one H100."]}